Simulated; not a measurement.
{"formula": "Sr2YAlS5", "space_group": "Cmc2_1", "property": "large polarons", "method": {"name": "r²SCAN, by Fröhlich's model and Feynman's solution of it, from the band masses, the Born charges and the vibrations at Γ", "program": "dft", "known_error": "In our tests on six simple semiconductors and halides, the electrons' coupling lay within 20% of the value that follows from measurements in five (listed by Devreese, arXiv:cond-mat/0004497) and was half of it in CuCl (whose measured phonon we took from memory), and holes, edges of d or f bands and compounds of Pb, Bi or Po weren't tested."}, "notes": ["Masses are in electron masses, at the polar phonons' energy from each band edge, and α is the Fröhlich coupling. The model leaves out short-range forces, which can trap a carrier whatever its α.", "Here k is in the reciprocal vectors of the cell that is given.", "The remaining notes are on the crystal's structure and ground state.", "The gap in r²SCAN is typically 20 to 30% too narrow, by our tests."], "structure": {"cell": {"a": 3.943, "b": 17.657, "c": 12.423}, "sites": [["Sr", "4a", 0, 0.1146, 0], ["Sr", "4a", 0, 0.1262, 0.3548], ["Y", "4a", 0, 0.2066, 0.6523], ["Al", "4a", 0, 0.4437, 0.253], ["S", "4a", 0, 0.0427, 0.6549], ["S", "4a", 0, 0.2935, 0.0056], ["S", "4a", 0, 0.3196, 0.3066], ["S", "4a", 0, 0.3547, 0.6745], ["S", "4a", 0, 0.4975, 0.9086]], "relaxed_in": "r²SCAN", "starting_structure": "a calculated one from the Alexandria database"}, "values": {"electron_frohlich_coupling": 1.93, "electron_polaron_binding_meV": 65, "electron_polaron_mass_m_e": 0.76, "hole_frohlich_coupling": 2.66, "hole_polaron_binding_meV": 92, "hole_polaron_mass_m_e": 1.9, "mean_longitudinal_polar_phonon_meV": 33}, "ground_state": {"method": "r²SCAN", "program": "dft", "energy_above_hull_meV_per_atom": 20, "magnetic_order": "none"}, "notes_on_the_results": {"notes": ["ε∞ is 4.84 and ε₀ is 12.1, and 1/ε∞ − 1/ε₀, as a mean over directions, is 0.124. The longitudinal polar modes that screen most lie between 14 and 52 meV. One mean stands for them only roughly.", "Electrons, at the zone-boundary point k = (0, 1, 0): the conductivity mass is 0.51, and α uses ⟨√m⟩² = 0.55. Summed over the polar modes, α is 1.93, and with a mean phonon of 33 meV the length √(ħ/2mω) is 14.5 Å. The polaron is bound by 65.4 meV, and its mass is 0.76. With the band's anisotropy, the coupling adds to the polaron's mass, to first order, as α = 2.13 would in a round band. By direction and band, the masses run from about 0.32 to 1.4 or more, so one mass stands for them only roughly.", "Holes, at Γ: the conductivity mass is 0.89, and α uses ⟨√m⟩² = 1.1. Summed over the polar modes, α is 2.66, and with a mean phonon of 33 meV the length √(ħ/2mω) is 10.3 Å. The polaron is bound by 92.0 meV, and its mass is 1.9. With the band's anisotropy, the coupling adds to the polaron's mass, to first order, as α = 3.74 would in a round band. By direction and band, the masses run from about 0.29 to 2.6 or more, so one mass stands for them only roughly. The band is no ellipsoid, and by a rough estimate its warping could change the polaron's mass by a tenth to a fifth.", "Each band within 0.12 eV of an edge is calculated out to 0.4 Å⁻¹ from it, and interpolated smoothly between the calculated directions. The conductivity mass is from the carriers' mean squared speed in those bands, by Boltzmann's weights. Their kT is set to two fifths of the phonons' energy, so that a parabolic band's current would be carried at that energy.", "For the coupling and the range of masses, a band is taken as a parabola in each direction, which understates α and the polaron's mass where it flattens further out. Where it doesn't reach the phonons' energy, the parabola is fitted where it comes nearest to that, and is rough. In the coupling, a split-off band counts by its Boltzmann factor at 300 K, or is left out if it's over 0.04 eV away and flat in some direction. A polaron's mass is the conductivity mass times the factor that Feynman's whole solution gives for the ellipsoid that best fits its band."]}, "run_times": {"this_property": ["r²SCAN DFPT Γ-point phonons, permittivity and Born charges with their ground state (18 atoms, 40 k-points, further k-points of its own for the field's response): 80 s on 16 vCPUs (AMD EPYC).", "r²SCAN single point with band energies, 2 runs (18 atoms, 24 k-points, bands at 56 k-points): 14 to 38 s each on 16 vCPUs.", "Together these used 35 vCPU-minutes."]}}